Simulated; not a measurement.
{"formula": "CaGa2O4", "space_group": "P2_1/c", "property": "point defect", "of": {"defect": "interstitial H"}, "method": {"name": "r²SCAN supercell at one k-point, searched from several starting structures in PBEsol, corrected for its size, and set against HSE06's band edges", "program": "VASP 6.6.1, with our DFT code for the band edges and the permittivity, and pydefect 0.10.1 for the correction", "known_error": "Hydrogen's levels were 0.07 eV from measured ones on average in eight semiconductors, though in wide gaps it came out deep where a shallow state is also seen; formation energies were 0.5 eV off for Schottky and Frenkel pairs, nearly all in halides, and a like calculation of neutral oxygen vacancies was 0.8 eV off."}, "notes": ["Charges from +1 to −1 were calculated, in a supercell of 112 atoms whose images lie 11.9 Å apart. There, at one mean-value k-point, away from Γ, VASP relaxed eleven defect structures with PBEsol, and then, with r²SCAN, the best at each charge that the defect held. A relaxation stops, often at its first step in the second functional, once it is predicted to gain under 4 meV more in the first or 8 meV in the second, and that gain is counted. One that runs out of steps may have up to 50 meV left. The size correction (after Kumagai and Oba) uses a static permittivity of 9.2 to 11.5 by axis.", "Only its likeliest places were calculated, so a lower one may have been missed. Only the nearest neighbours are listed, so longer bonds may be left out. HSE06 often makes so wide a gap too narrow, by a few tenths of an eV or, in the widest, by over 2 eV, so levels may lie further from one edge or both than is given, and one just inside the true gap may be missed. The edges' error also passes into the formation energies of charged states, and of those with a shallow or localised carrier.", "The remaining notes are on the crystal's structure and ground state.", "The gap in r²SCAN is typically 20 to 30% too narrow, by our tests."], "caution": "Some of these results are doubtful; see the notes after them.", "structure": {"cell": {"a": 7.967, "b": 8.807, "c": 10.588, "beta": 94.86}, "sites": [["Ca", "4e", -0.0009, 0.2127, 0.1297], ["Ca", "4e", 0.4615, 0.236, 0.1468], ["Ga", "4e", 0.1749, 0.554, 0.1392], ["Ga", "4e", 0.2356, 0.059, 0.3698], ["Ga", "4e", 0.2898, 0.6096, 0.6177], ["Ga", "4e", 0.3011, 0.0951, 0.8907], ["O", "4e", 0.029, 0.5285, 0.825], ["O", "4e", 0.1362, 0.7426, 0.0702], ["O", "4e", 0.2085, 0.0703, 0.044], ["O", "4e", 0.2317, 0.2454, 0.2856], ["O", "4e", 0.2753, 0.0848, 0.5411], ["O", "4e", 0.2752, 0.587, 0.303], ["O", "4e", 0.3723, 0.5633, 0.7819], ["O", "4e", 0.4871, 0.6639, 0.5525]], "relaxed_in": "r²SCAN", "starting_structure": "a measured one from the Crystallography Open Database"}, "values": {"host_band_gap_eV": 4.88, "stable_charges": [1, -1], "transition_levels": [{"charges": "+1/-1", "above_valence_band_eV": 3.98, "below_conduction_band_eV": 0.9}], "formation_energy_with_fermi_level_at_valence_band_top_eV": {"+1": -2.24, "-1": 5.73}, "formation_energy_with_fermi_level_in_mid_gap_eV": 0.2, "growth_for_these_energies": {"favours_the_defect": "most", "chemical_potentials_from_elements_at_0_K_eV": {"H": -0.71}, "in_equilibrium_with": ["H₂ gas at 1000 K and 1 bar"]}}, "ground_state": {"method": "r²SCAN", "program": "our DFT code", "energy_above_hull_meV_per_atom": 1, "magnetic_order": "none"}, "notes_on_the_results": {"notes": ["Aligned by the mean electrostatic potential, HSE06's valence-band top lies 0.77 eV below r²SCAN's, and its conduction-band bottom 0.35 eV above r²SCAN's, whose gap is 3.76 eV with the supercell's settings. Unless it is said below, a deep level stays put while those edges move, so its depth changes by that edge's shift.", "The level (+1/−1) takes more than one electron at once (negative U), and there the charge 0 lies 0.85 eV higher by a hydrogen-like estimate.", "At a charge of +1, it has 1 O at 1.02 Å. At a charge of −1, it has 2 Ga at 1.79 to 2.04 Å and 1 Ca at 2.45 Å.", "H₂ is taken as no richer than at 1000 K and 1 bar, and all else is at 0 K. Steam and hydrogen's other gaseous compounds are counted only as solids at 0 K, so in a crystal that hydrogen reduces easily the true formation energy is higher. With the Fermi level less than 2.24 eV above the valence-band top its energy is below zero, so it would form until it had pushed the Fermi level back.", "Another form of this crystal is 3 meV per atom lower, so this one may be unstable to a distortion that this supercell can't hold."]}, "run_times": {"this_property": ["Our DFT code, r²SCAN single point (56 atoms, 18 k-points): 14 s on 16 vCPUs (AMD EPYC).", "Our DFT code, HSE06 single point (56 atoms, 8 k-points): 2.6 min on 32 vCPUs (AMD EPYC).", "Our DFT code, r²SCAN single point with band energies (56 atoms, 36 k-points, bands at 4 k-points): 22 s on 16 vCPUs (AMD EPYC).", "Our DFT code, r²SCAN DFPT Γ-point phonons, permittivity and Born charges with their ground state (56 atoms, 18 k-points, further k-points of its own for the field's response): 12 min on 16 vCPUs (AMD EPYC).", "pydefect, finite-size charge corrections, 11 runs: 2 to 3 s each on 4 vCPUs (AMD EPYC), summing to 28 s.", "Its runs, timed or not, include those on the perfect crystal, and any on an element, but not those behind its hull of competing phases."]}}